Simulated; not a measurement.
{"formula": "Sr3GeO5", "space_group": "P-43m", "property": "piezoelectric response", "method": {"name": "r²SCAN, from the Berry phases and stresses of strained cells, the Born charges and the vibrations at Γ, at 0 K", "program": "dft", "known_error": "In our tests of r²SCAN on three crystals like wurtzite, d₃₃ was 2 to 20% from the measured one, and a soft crystal's coefficients, or those whose electrons' and atoms' parts largely cancel, can be much further off."}, "notes": ["The coefficients are the independent ones of one domain, in Voigt's notation, with x along a and y in the plane of a and b. e is for a held strain, and d for a free crystal. Both change sign in the inverted crystal.", "The remaining notes are on the crystal's structure and ground state.", "The gap in r²SCAN is typically 20 to 30% too narrow, by our tests."], "caution": "The crystal's structure or ground state is in some doubt; see the notes after the results.", "structure": {"cell": {"a": 5.303}, "sites": [["Sr", "3c", 0, 0.5, 0.5], ["Ge", "1a", 0, 0, 0], ["O", "1b", 0.5, 0.5, 0.5], ["O", "4e", 0.1909, 0.1909, 0.1909]], "relaxed_in": "r²SCAN", "starting_structure": "a calculated one from the Open Quantum Materials Database"}, "values": {"largest_longitudinal_e_C_per_m2": 0.85, "largest_longitudinal_d_pC_per_N": 8.7, "largest_shear_d_pC_per_N": 15.2, "size_of_hydrostatic_d_pC_per_N": 0.0, "largest_longitudinal_g_mV_m_per_N": 84.0, "largest_thickness_coupling_k2_percent": 4.7, "largest_shear_thickness_coupling_k2_percent": 10.7, "largest_clamped_film_e31f_C_per_m2": 0.74, "largest_harvesting_figure_GPa": 5.8, "e_C_per_m2": {"e14": 0.73}, "d_pC_per_N": {"d14": 15.2}, "elastic_constants_GPa": {"C11": 118, "C12": 76.7, "C44": 48.4}}, "ground_state": {"method": "r²SCAN", "program": "dft", "energy_above_hull_meV_per_atom": 74, "magnetic_order": "none"}, "notes_on_the_results": {"notes": ["The longitudinal e is largest in size along [111], at +0.85 C/m². Of that, −0.42 comes from the electrons with the atoms held, and +1.27 from the atoms' shifts.", "A plate's most nearly longitudinal thickness vibration has a coupling k² of up to 4.7%, with the plate's normal along [111]. Along it, the static permittivity with the cell held is 10.5, and the stiffness against stretching is 155 GPa. A shear thickness vibration's k² is up to 10.7%, with the normal along [110]. Its motion is along (x, y, z) = (0.00, 0.00, 1.00), with an e of 0.73 C/m² in size and a stiffness at zero field of 48.4 GPa. The static permittivity along that normal is 10.5.", "In a film that its substrate holds in the plane, the transverse coefficient e₃₁,f, which is the charge on its faces for a stretch in the plane, is up to 0.74 C/m² in size, with the film's normal along [111]. With that normal, e₃₁,f is −0.74 C/m² for any stretch in the plane. Of the −0.74, +0.36 comes from the electrons with the atoms held, and −1.10 from the atoms' shifts. The harvesting figure e₃₁,f²/ε is up to 5.8 GPa, with the normal along [001], where e₃₁,f is 0.73 C/m² in size and the film's relative permittivity is 10.5.", "In size, the largest longitudinal d is 8.7 pC/N, along [111]. The largest voltage coefficient g of a plate with electrodes on its faces, which is d over the free crystal's permittivity, both along its normal, is 84.0 mV m/N, along [111]. The largest shear coefficient of any cut is 15.2 pC/N in size, with the field along [001], and the shear in the plane normal to the field. The crystal isn't polar, so an equal pressure on all sides gives no polarisation.", "The remaining notes are on the crystal's structure and ground state.", "Another structure of this formula, one from the Materials Project in space group P4/ncc, lies 68 meV per atom below the crystal."]}, "run_times": {"this_property": ["r²SCAN DFPT Γ-point phonons, permittivity and Born charges with their ground state (9 atoms, 5×5×5 k-mesh, further k-points of its own for the field's response): 10 s on 16 vCPUs (AMD EPYC).", "r²SCAN single point with Berry-phase polarisation, 3 runs (9 atoms, 5×5×5 k-mesh): 9 to 19 s each on 4 vCPUs (Intel Xeon), summing to 42 s.", "Together these used 5.5 vCPU-minutes."]}}